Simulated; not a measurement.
{"formula": "La3AsO7", "space_group": "Cmcm", "property": "electric field gradients and quadrupole couplings", "method": {"name": "r²SCAN", "program": "dft", "known_error": "In our tests on 74 crystals, 83 quadrupole couplings of various elements lay typically 10% from the measured ones, and within 25% four times in five, though small ones can be far off."}, "notes": ["The gradients are for atoms at rest. Vzz is the tensor's principal value of largest size. A coupling is the size of eQVzz/h, for the isotope's tabulated quadrupole moment Q (Stone, IAEA, INDC(NDS)-0833, 2021). A site's number counts its element's sites in the structure's order.", "The remaining notes are on the crystal's structure and ground state.", "The gap in r²SCAN is typically 20 to 30% too narrow, by our tests."], "values": {"sites": {"La1": {"Vzz_1e21_V_per_m2": -24.7, "asymmetry": 0.56, "isotope": "139La", "quadrupole_coupling_size_MHz": 123, "highest_NQR_line_MHz": 25.5}, "La2": {"Vzz_1e21_V_per_m2": -14.5, "asymmetry": 0.03, "isotope": "139La", "quadrupole_coupling_size_MHz": 72.2, "highest_NQR_line_MHz": 15.5}, "As": {"Vzz_1e21_V_per_m2": 12.0, "asymmetry": 0.08, "Vzz_axis": "towards a neighbouring O", "isotope": "75As", "quadrupole_coupling_size_MHz": 89.9, "highest_NQR_line_MHz": 45.0}, "O1": {"Vzz_1e21_V_per_m2": 2.27, "asymmetry": 0.47, "isotope": "17O", "quadrupole_coupling_size_MHz": 1.41, "highest_NQR_line_MHz": 0.405}, "O2": {"Vzz_1e21_V_per_m2": 12.2, "asymmetry": 0.68, "isotope": "17O", "quadrupole_coupling_size_MHz": 7.53, "highest_NQR_line_MHz": 2.1}, "O3": {"Vzz_1e21_V_per_m2": 1.11, "asymmetry": 0.76, "isotope": "17O", "quadrupole_coupling_size_MHz": 0.689, "highest_NQR_line_MHz": 0.19}, "O4": {"Vzz_1e21_V_per_m2": 11.4, "asymmetry": 0.08, "isotope": "17O", "quadrupole_coupling_size_MHz": 7.04, "highest_NQR_line_MHz": 2.11}}}, "structure": {"cell": {"a": 7.629, "b": 10.886, "c": 7.692}, "sites": [["La", "4a", 0, 0, 0], ["La", "8g", 0.2338, 0.2675, 0.25], ["As", "4b", 0, 0.5, 0], ["O", "4c", 0, 0.1319, 0.25], ["O", "4c", 0, 0.4487, 0.25], ["O", "4c", 0, 0.8715, 0.25], ["O", "16h", 0.1746, 0.384, 0.5265]], "relaxed_in": "r²SCAN", "starting_structure": "a guess, made by putting other elements into a known structure and scaling its cell"}, "ground_state": {"method": "r²SCAN", "program": "dft", "energy_above_hull_meV_per_atom": 127, "magnetic_order": "none"}, "notes_on_the_results": {"notes": ["Among the atoms of As, Vzz lies along 2 different directions.", "By Löwdin's projections, As's p orbital along the axis of Vzz holds 0.66 electrons, and the two across it 0.66 each on average. These counts move charge from anions to cations, so they compare only between sites with like neighbours, and to about 0.03 electron. In our tests an imbalance of under 0.2 electron followed the gradient poorly.", "The remaining notes are on the crystal's structure and ground state.", "The crystal lies 127 meV per atom above another structure of this formula, one built by analogy with a form of La₃PO₇, in space group C2/m."]}, "run_times": {"this_property": ["r²SCAN single point with electric field gradients (22 atoms, 128 k-points): 23 s on 4 vCPUs (AMD EPYC).", "r²SCAN single point (22 atoms, 128 k-points): 36 s on 4 vCPUs (AMD EPYC).", "Together these used 3.9 vCPU-minutes."]}}